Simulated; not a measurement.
{"formula": "Na2HoSbS4", "space_group": "P2/m", "property": "refractive index and optical absorption", "method": {"name": "r²SCAN by independent particles, moved to HSE06's gap, without excitons, local fields, phonons or spin–orbit coupling", "program": "our DFT code", "known_error": "We have no test with 4f electrons held in the core, and in our tests on 54 other crystals with direct gaps over 1.2 eV, it missed the refractive index measured below the gap by 3% on average."}, "notes": ["If p, d or f levels of Sb form a band edge, spin–orbit coupling mixes them, which can shrink the spread between polarisations. The 4f electrons of Ho are held in the core, so every transition from or to them is missing, and the real crystal can absorb light below these onsets.", "The onsets share the error of HSE06's gap. In our tests on six semiconductors with 4f electrons in the core, HSE06's gap was narrower than the measured one, mostly an edge of absorption, by 0.35 eV on average and by up to 0.6.", "Coordinates of k are in the reciprocal axes of the conventional cell.", "The remaining notes are on the crystal's structure and ground state.", "Ho is calculated as trivalent, with its 4f electrons held in the core, so their moment and levels are left out. Its PAW file is pslibrary's, regenerated with an added f projector that was set by agreement with VASP.", "The gap in r²SCAN is typically 20 to 30% too narrow, by our tests.", "The ground state's values with spin–orbit coupling are our DFT code's without it, plus the changes that VASP finds in r²SCAN, since our DFT code can't add it with our PAW files that hold 4f electrons in the core."], "values": {"refractive_index_at_long_wavelengths": 2.64, "electronic_permittivity": 6.98, "refractive_index_at_589_nm": 2.93, "refractive_index_at_589_nm_by_polarisation": {"nearly perpendicular to the ab plane": 2.67, "along b": 3.03, "at 5° from a": 3.08}, "birefringence_at_long_wavelengths": 0.264, "birefringence_at_589_nm": 0.412, "abbe_number": null, "onset_of_direct_absorption_at_1_per_μm_eV": 2.37, "onset_above_band_gap_eV": 0.28, "onset_of_direct_absorption_at_10_per_μm_eV": 3.04, "direct_absorption_at_589_nm_per_μm": 0, "efficiency_of_an_ideal_solar_cell_0.5_μm_thick_by_direct_absorption_percent": 12.6}, "structure": {"cell": {"a": 6.901, "b": 3.955, "c": 7.002, "beta": 108.98}, "sites": [["Na", "1a", 0, 0, 0], ["Na", "1e", 0.5, 0.5, 0], ["Ho", "1f", 0, 0.5, 0.5], ["Sb", "1g", 0.5, 0, 0.5], ["S", "2m", 0.2406, 0, 0.7271], ["S", "2n", 0.2528, 0.5, 0.2698]], "relaxed_in": "r²SCAN", "starting_structure": "a calculated one from the Alexandria database"}, "ground_state": {"method": "r²SCAN", "program": "our DFT code", "energy_above_hull_meV_per_atom": 29, "magnetic_order_without_4f_moments": "none"}, "notes_on_the_results": {"notes": ["Every transition is moved up by 0.33 eV, which makes the least direct gap 2.28 eV, as in HSE06. The band gap in HSE06 is 2.09 eV, and without phonons nothing is absorbed between the two.", "The transition across r²SCAN's least direct gap, at the zone-boundary point k = (0.5, 0, 0), is allowed: its Kane energy 2|p|²/m is 1.44 eV, as a mean over polarisations.", "Some polarisation reaches 1 per μm at 2.29 eV, and at 2.97 eV all of them do, a spread of 0.68 eV. The first polarisation lies nearly perpendicular to the bc plane and the last along b, 90° apart.", "Up to 9 eV, the mean ε₂, smoothed by 0.1 eV, has peaks of 9.4 at 3.5 eV, 12 at 4.1 eV and 11 at 5.1 eV.", "The mean index rises by 0.2962 from 656 to 486 nm, for an Abbe number of 6.5, which doesn't count, since the crystal absorbs at or near those wavelengths.", "Sunlight (AM1.5G) offers 12.6 mA/cm² above the band gap of 2.09 eV, of which a film 500 nm thick on a mirror, with no reflection at its front, absorbs 7.7 by direct transitions. With only the radiative loss of a perfect absorber with that gap, a film's efficiency would be 12.6%."]}, "run_times": {"this_property": ["Our DFT code, HSE06 single point with band energies (8 atoms, 54 k-points, bands at 9 k-points): 91 s on 16 vCPUs (Intel Xeon).", "Our DFT code, r²SCAN single point with independent-particle optics (8 atoms, 96 k-points, 24-point k-mesh for the optics, 74 bands, k·p interpolation between the k-points): 36 s on 4 vCPUs (Intel Xeon).", "Our DFT code, r²SCAN single point with independent-particle optics (8 atoms, 96 k-points, 1 k-point for the optics, 19 empty bands): 13 s on 4 vCPUs (Intel Xeon).", "Together these used 28 vCPU-minutes."]}}